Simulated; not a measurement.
{"formula": "MgMn4GaC2", "space_group": "P-6m2", "property": "plasma frequency and Fermi velocity", "method": {"name": "r²SCAN", "program": "The DFT code and BoltzTraP2 26.3.1", "known_error": "In our tests on 28 metals, its plasma frequencies missed the measured ones by 13% in the median and were mostly too high, most of all in the magnets Fe and FeSn, at 1.7 and 2.6 times the measured."}, "notes": ["BoltzTraP2 interpolated the bands from 236 irreducible k-points. The sums over the Fermi surface are at 300 K, without spin–orbit coupling. The plasma frequency is Drude's, unscreened. All electrons are taken to have one mean free path λ, which isn't calculated. Correlations that make electrons heavier are left out.", "These are the figures of the magnetic order that is given, and can change much with that order.", "The remaining notes are on the crystal's structure and ground state.", "r²SCAN can give a metal moments that are too large, or that the real one lacks, and can choose the wrong order."], "structure": {"cell": {"a": 2.928, "c": 13.023}, "sites": [["Mg", "1a", 0, 0, 0], ["Mn", "2g", 0, 0, 0.3427], ["Mn", "2h", "1/3", "2/3", 0.1816], ["Ga", "1d", "1/3", "2/3", 0.5], ["C", "2i", "2/3", "1/3", 0.2596]], "relaxed_in": "r²SCAN", "starting_structure": "a calculated one from the Open Quantum Materials Database"}, "values": {"plasma_frequency_eV": 2.27, "rms_fermi_velocity_1e5_m_per_s": 2.83, "resistivity_times_mean_free_path_1e-16_ohm_m2": 27.9, "lowest_plasma_frequency_eV": 2.24, "highest_plasma_frequency_eV": 2.29, "resistivity_times_mean_free_path_along_best_axis_1e-16_ohm_m2": 26.3, "resistivity_times_mean_free_path_along_worst_axis_1e-16_ohm_m2": 31.9}, "ground_state": {"method": "r²SCAN", "program": "dft", "energy_above_hull_meV_per_atom": 28, "magnetic_order": "antiferromagnetic"}, "notes_on_the_results": {"notes": ["The plasma frequency is 2.29 eV in the ab plane and 2.24 along c, with a root mean square of 2.27. On their own k-mesh, these sums have 0.30 states per eV and atom at the Fermi level.", "The resistivity times λ is 26.3 × 10⁻¹⁶ Ω m² in the ab plane and 31.9 along c, with a harmonic mean of 27.9."]}, "run_times": {"this_property": ["r²SCAN single point with band energies, 3 runs (8 atoms, 1,156 k-points, spin-polarised): from 16 s (bands at 111 k-points) to 26 s (bands at 320 k-points) on 16 vCPUs (AMD EPYC), summing to 63 s.", "BoltzTraP2, band interpolation and Boltzmann transport, 2 runs (8 atoms, 8 bands): 5 s (111 irreducible k-points) and 6 s (236 irreducible k-points) on 4 vCPUs (AMD EPYC).", "Together these used 18 vCPU-minutes."]}}